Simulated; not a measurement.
{"formula": "Cs3AcNp2O9", "space_group": "P-3m1", "property": "relaxed structure and formation energy", "method": {"name": "r²SCAN", "program": "dft", "known_error": "On compounds of Pa to Cm in our tests, with or without rVV10, it missed over 50 measured formation enthalpies by 0.07 to 0.08 eV per atom and 147 volumes by 2.2% on average."}, "notes": ["A learned potential took the relaxation's first steps, and DFT finished it. No distortion of lower symmetry was looked for, except any that an order of spins or orbitals brings, so the crystal may be unstable against one.", "The values with spin–orbit coupling rest on a further run, with no atom moved and the spins started along c. All the others leave it out. With Pa to Cm we haven't tested the coupling's effect on the formation energy against measurement, and it can differ much between functionals and between programs.", "The hull is built from a list of measured and predicted phases of these elements, in the same method. Most of those were relaxed by a learned potential and then loosely by DFT, which in a few left the potential's cell as it was.", "In our tests the cohesive energies of Th to Cm missed by up to 1 eV per atom.", "A label such as Cs1 counts that element's sites, in the structure's order.", "The formation energy is relative to bcc Cs, fcc Ac, α-Np and O₂ molecules.", "Our list of phases has no other structure of this formula, so none was compared.", "A partly filled 5f shell has several states in r²SCAN, and a calculation can end in one that is up to 0.1 eV per atom above the lowest, with another gap and another ranking of the magnetic orders.", "The moments on neptunium are the spins alone, without the orbital moment, which opposes the spin and is usually as large or larger. The real moments on neptunium, and their order, may be quite different, or they may vanish.", "Actinium and neptunium have no stable isotopes, so this crystal is radioactive.", "With spin–orbit coupling a gap in r²SCAN is usually too narrow, so it needn't be nearer the real one than the gap without.", "r²SCAN can choose the wrong magnetic order, or give one to a crystal that really has none."], "structure": {"cell": {"a": 6.327, "c": 7.766}, "sites": [["Cs", "1a", 0, 0, 0], ["Cs", "2d", "1/3", "2/3", 0.3357], ["Ac", "1b", 0, 0, 0.5], ["Np", "2d", "1/3", "2/3", 0.8453], ["O", "3e", 0.5, 0, 0], ["O", "6i", 0.1844, 0.8156, 0.6932]], "relaxed_in": "r²SCAN", "before_relaxation": {"source": "a calculated one from the Alexandria database", "space_group": "P-3m1", "cell": {"a": 6.374, "c": 7.822}, "sites": [["Cs", "1a", 0, 0, 0], ["Cs", "2d", "1/3", "2/3", 0.3348], ["Ac", "1b", 0, 0, 0.5], ["Np", "2d", "1/3", "2/3", 0.8447], ["O", "3e", 0.5, 0, 0], ["O", "6i", 0.184, 0.816, 0.6925]]}}, "values": {"formation_energy_eV_per_atom": -2.889, "energy_above_hull_meV_per_atom": 41, "cohesive_energy_eV_per_atom": 5.55, "band_gap_eV": 2.03, "gap_is_direct": false, "least_direct_gap_eV": 2.04, "density_g_per_cm3": 7.67, "volume_Å3_per_atom": 17.95, "magnetic_order": "antiferromagnetic", "kind_of_order_is_decided_in_this_method": true, "net_moment_μB_per_formula_unit": 0.0, "formation_energy_with_spin_orbit_eV_per_atom": -2.921, "band_gap_with_spin_orbit_eV": 1.67, "dimensions_of_bonding": 3, "is_polar": false, "nearest_neighbours_Å": {"Np–O": 2.02, "Ac–O": 2.52, "Cs–O": 3.12}, "neighbours": {"Cs1": "12 O (6 at 3.12 and 6 at 3.16 Å) [CsO₁₂ cuboctahedron]", "Cs2": "12 O (9 at 3.18 and 3 at 3.22 Å) [CsO₁₂ cuboctahedron]", "Ac": "6 O at 2.52 Å [AcO₆ octahedron]", "Np": "6 O (3 at 2.02 and 3 at 2.19 Å) [NpO₆ octahedron]", "O1": "2 Np at 2.19 Å (180° apart) and 4 Cs (2 at 3.16 and 2 at 3.18 Å)", "O2": "1 Np at 2.02 Å, 1 Ac at 2.52 Å and 4 Cs (1 at 3.12, 2 at 3.18 and 1 at 3.22 Å)"}, "shortest_distances_of_other_pairs_Å": {"Cs–Np": 3.81, "Cs–Ac": 3.87}, "lowest_mixture_of_other_formulas": [{"formula": "Cs2NpO4", "space_group": "I4/mmm", "share_of_atoms": 0.544, "formation_energy_eV_per_atom": -2.701, "structure_is_from": "the Materials Project"}, {"formula": "Cs2Np2O7", "space_group": "Pbam", "share_of_atoms": 0.244, "formation_energy_eV_per_atom": -2.848, "structure_is_by_analogy": true}, {"formula": "Ac6NpO12", "space_group": "R-3", "share_of_atoms": 0.211, "formation_energy_eV_per_atom": -3.617, "structure_is_from": "Alexandria"}], "energy_above_that_mixture_meV_per_atom": 41}, "notes_on_the_results": {"notes": ["Through its 6 O, Ac shares corners with 6 Np. Through its 6 O, Np shares corners with 3 Ac and 3 Np (Np–O–Np 180°). That count leaves out Cs.", "The band gap is indirect, from K to Γ. The least direct gap lies at Γ. r²SCAN puts the filled 5f levels of neptunium too high and the empty ones too low, so the real gap may be much wider than r²SCAN's, as it was by 1.5 to 2 eV in our tests of three dioxides."]}, "run_times": {"relaxation_and_ground_state": ["The learned potential PET-OMat, first guess at the structure, which DFT may not use (15 atoms): 8 s on 4 vCPUs (AMD EPYC).", "r²SCAN single point, 9 runs: from 15 s (15 atoms, 36 k-points, light settings) to 2.0 min (15 atoms, 144 k-points, spin-polarised) on 4 vCPUs (Intel Xeon), summing to 7.3 min.", "r²SCAN single point, 12 runs (spin-polarised): from 20 s (15 atoms, 36 k-points) to 75 s (30 atoms, 24 k-points, light settings) on 16 vCPUs, summing to 7.7 min.", "r²SCAN relaxation (15 atoms, 36 k-points, spin-polarised, 6 steps): 66 s on 16 vCPUs (Intel Xeon).", "r²SCAN single point with band energies, 2 runs (15 atoms, 144 k-points, spin-polarised): 55 s (bands at 28 k-points) and 96 s (bands at 52 k-points) on 16 vCPUs (Intel Xeon).", "r²SCAN single point with band energies (15 atoms, 36 k-points, bands at 10 k-points, spin-polarised): 65 s on 4 vCPUs (Intel Xeon).", "r²SCAN+SOC single point with band energies, 2 runs (15 atoms, 36 k-points): 1.9 min (bands at 10 k-points) and 2.9 min (with a search for the band edges over many further k-points) on 16 vCPUs (Intel Xeon).", "Together these used 4.8 vCPU-hours."]}}